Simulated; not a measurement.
{"property": "migration barrier of a dopant or an impurity", "host": "Ta", "host_structure": "bcc", "guest": "Mo", "defect": "Mo on a site of Ta, paired with a vacancy of Ta", "definition": "The highest point of the lowest path that was found on which the guest can travel without end in at least one direction, counted from the defect's lowest form (a form is a relaxed local minimum). As for diffusion in equilibrium, the path needn't pass through that form, though a guest that starts there has to get out of it first. Only paths on which the vacancy stays within 4.7 Å of the guest's site count, so the path has any way that the vacancy needs round the guest as well as their exchange. It leaves out the energy to form the vacancy.", "method": "Plane-wave PAW DFT in our DFT code, on the host's r²SCAN lattice, with the supercell fixed and all atoms free. Forms were relaxed from many starts and joined by climbing-image elastic bands, in r²SCAN at 420 eV, in 128 sites with 2×2×2 k-points. In all it took 8 relaxations and 9 bands in r²SCAN. r²SCAN's barrier is from single points on the deciding structures, at 520 eV with 4×4×4 k-points. It has no spin polarisation. There is no zero-point, thermal, spin–orbit or added dispersion term.", "known_errors": "r²SCAN missed 10 measured activation energies of solutes in Cu and Al by 0.23 eV on average (at worst 0.56 too low). No other host was checked. The search can miss a lower form or path. A second one, with other random starts and twice the effort, moved 3 of 97 barriers by over 0.1 eV. VASP, on the same structures, came within 0.02 eV of 18 r²SCAN barriers of closed-shell defects in hosts with a gap, on average, and 0.11 at worst.", "migration_barrier_eV": {"r2SCAN": 1.4}, "r2SCAN_barrier_is_for_travel": "in all three dimensions", "highest_hop_in_which_the_guest_moves": {"top_over_the_lowest_form_eV": {"r2SCAN": 1.4}, "top_over_its_own_lower_end_in_r2SCAN_as_relaxed_eV": 0.95}, "diffusion_by_thermal_vacancies": {"about": "The activation energy is the formation energy, less the binding (positive if they attract), plus the migration barrier, all in r²SCAN.", "r2SCAN_vacancy_formation_eV": 3.05, "r2SCAN_binding_of_the_lowest_pair_eV": 0.11, "r2SCAN_activation_energy_eV": 4.33}, "directions": {"about": "These are r²SCAN's as relaxed, and those by extent count from form A. Directions and planes are in the conventional cell, and stand for their equivalents, which together may span more dimensions than one path does. All but the lowest had a lighter search, and so are upper bounds.", "r2SCAN_barriers_by_extent_of_travel_eV": {"in all three dimensions": 1.37}}, "path": {"about": "Structures and energies here are r²SCAN's as relaxed, before the final single points, and energies count from form A. A letter stands for all of a form's copies by symmetry, and a hop may be taken either way. Up to five of the lowest forms are listed, with those on the path. Other atoms than those named may lie well off their sites.", "forms": {"A": {"r2SCAN_energy_eV": 0.0, "is": "Mo on a site of Ta, with a site of Ta empty 3.3 Å from its own. Nearest to the guest are 8 Ta at 2.77 to 2.79 Å and 5 Ta at 3.30 to 3.33 Å."}, "B": {"r2SCAN_energy_eV": 0.19, "is": "Mo on a site of Ta, with a site of Ta empty 4.7 Å from its own. Nearest to the guest are 8 Ta at 2.79 to 2.84 Å and 6 Ta at 3.32 to 3.35 Å."}, "C": {"r2SCAN_energy_eV": 0.43, "is": "Mo on a site of Ta, with a site of Ta empty 2.9 Å from its own. Nearest to the guest are 7 Ta at 2.78 to 2.84 Å and 6 Ta at 3.24 to 3.33 Å."}}, "hops": [{"hop": 1, "between": ["C", "A"], "largest_moves": "Ta by 2.6 Å", "r2SCAN_energies_along_it_eV": [0.43, 0.59, 0.89, 1.07, 0.75, 0.25, 0.0]}, {"hop": 2, "between": ["C", "C"], "largest_moves": "Mo by 2.9 Å", "r2SCAN_energies_along_it_eV": [0.43, 0.75, 1.28, 1.37, 1.35, 1.14, 0.75, 0.43], "is_the_highest": true}], "a_sequence_of_hops_that_repeats": [1, 2, 1], "at_the_highest_saddle": "Nearest to the guest are 6 Ta at 2.75 Å."}, "r2SCAN_as_relaxed_by_sites_in_the_supercell_eV": {"128": 1.37}, "structures": {"about": "The cells are the host's r²SCAN ones. The atoms are those within 4.5 Å of the guest, in Å from it, as r²SCAN relaxed them. The saddle needn't lie beside the lowest form.", "space_group": "Im-3m (229)", "conventional_cell_ang": [[3.305, 0.0, 0.0], [0.0, 3.305, 0.0], [0.0, 0.0, 3.305]], "supercell_ang": [[0.0, 13.219, 0.0], [13.219, 0.0, 0.0], [0.0, 0.0, -13.219]], "lowest_form": ["Mo 0.00 0.00 0.00", "Ta -1.56 1.62 1.62", "Ta -1.56 -1.62 1.62", "Ta -1.56 1.62 -1.62", "Ta -1.56 -1.62 -1.62", "Ta 1.73 -1.55 1.55", "Ta 1.73 1.55 1.55", "Ta 1.73 1.55 -1.55", "Ta 1.73 -1.55 -1.55", "Ta -3.30 0.00 0.00", "Ta 0.06 0.00 3.32", "Ta 0.06 3.32 0.00", "Ta 0.06 -3.32 0.00", "Ta 0.06 0.00 -3.32"], "highest_saddle": ["Mo 0.00 0.00 0.00", "Ta 0.79 -2.51 -0.79", "Ta 0.79 0.79 2.51", "Ta -2.51 0.79 -0.79", "Ta 2.52 -0.78 0.78", "Ta -0.78 2.52 0.78", "Ta -0.78 -0.78 -2.52", "Ta 0.74 -2.38 2.38", "Ta -2.38 0.74 2.38", "Ta -2.38 -2.38 -0.74", "Ta -0.72 2.39 -2.39", "Ta 2.39 2.39 0.72", "Ta 2.39 -0.72 -2.39", "Ta -2.40 -2.40 2.40", "Ta 2.41 2.41 -2.41", "Ta -0.82 -0.82 4.20", "Ta -0.82 -4.20 0.82", "Ta -4.20 -0.82 0.82", "Ta 4.21 0.83 -0.83", "Ta 0.83 4.21 -0.83", "Ta 0.83 0.83 -4.21"]}, "warnings_in_any_run_including_those_set_aside": {"cutoff_below_recommended": "The cutoff of 420 eV is below the recommended 500 eV."}, "run_times": ["a stretch of the search, which is many r²SCAN relaxations and elastic bands, in our DFT code (127 atoms): 6,338 s on 32 vCPUs (AMD EPYC).", "r²SCAN single point, at the higher cutoff and on the finer mesh, in our DFT code, 3 runs (127 atoms): 504 to 572 s each on 16 vCPUs (AMD EPYC).", "r²SCAN relaxation and single point of a cell without the pair, in our DFT code, 3 runs (127 to 128 atoms): 562 to 767 s each on 16 vCPUs (AMD EPYC)."]}